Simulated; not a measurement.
{"formula": "Ag2FeF5", "space_group": "Immm", "property": "electric field gradients and quadrupole couplings", "method": {"name": "r²SCAN+U (U = 2.5 eV on Fe)", "program": "dft", "known_error": "In our tests on 74 crystals, none a known magnet or with a U, 83 quadrupole couplings lay typically 10% from the measured ones, but small ones can be far off, and in four salts with nearly degenerate d orbitals Fe's Mössbauer splittings were mostly 1.6 to 3 times too large."}, "notes": ["The gradients are for atoms at rest. Vzz is the tensor's principal value of largest size. A site's number counts its element's sites in the structure's order.", "The gradients are those of the magnetic state, whose order, uneven filling of the orbitals or slight distortion can give a site a gradient or an asymmetry that the structure's symmetry forbids. Where it makes a site's atoms differ, the largest is given.", "The remaining notes are on the crystal's structure and ground state.", "In our tests on five chlorides and bromides, the gap in r²SCAN with a U was up to 1.5 eV too narrow. We have tested no fluoride, whose gap may be several eV too narrow.", "r²SCAN+U can choose the wrong magnetic order, or give one to a crystal that really has none."], "structure": {"cell": {"a": 3.91, "b": 5.593, "c": 10.06}, "sites": [["Ag", "4i", 0, 0, 0.3527], ["Fe", "2a", 0, 0, 0], ["F", "2b", 0, 0.5, 0.5], ["F", "8l", 0, 0.2433, 0.1355]], "relaxed_in": "r²SCAN+U (U = 2.5 eV on Fe)", "starting_structure": "a calculated one from the Alexandria database"}, "values": {"sites": {"Ag": {"Vzz_1e21_V_per_m2": 7.99, "asymmetry": 0.32, "Vzz_axis": "along c"}, "Fe": {"Vzz_1e21_V_per_m2": 3.93, "asymmetry": 0.06}, "F1": {"Vzz_1e21_V_per_m2": 11.0, "asymmetry": 0.14}, "F2": {"Vzz_1e21_V_per_m2": 4.56, "asymmetry": 0.5}}}, "ground_state": {"method": "r²SCAN+U", "program": "dft", "energy_above_hull_meV_per_atom": 0, "magnetic_order": "antiferromagnetic"}, "notes_on_the_results": {"notes": ["By Löwdin's projections, Ag's d orbitals hold 9.94 electrons, and dxy + dx²−y² − (dxz + dyz)/2 − dz² is +0.03, with z along the axis of Vzz. These counts move charge from anions to cations, so they compare only between sites with like neighbours, and to about 0.03 electron. A positive imbalance makes Vzz more positive, but uneven p orbitals, which aren't counted, often outweigh it.", "The remaining notes are on the crystal's structure and ground state.", "The crystal's relaxation began in space group C2/c with 16 atoms in the primitive cell, and ended within 0.03 Å of the higher symmetry of space group Immm."]}, "run_times": {"this_property": ["r²SCAN+U single point with electric field gradients (32 atoms, 90 k-points, spin-polarised): 79 s on 16 vCPUs (AMD EPYC).", "r²SCAN+U single point (32 atoms, 90 k-points, spin-polarised): 1.7 min on 16 vCPUs (AMD EPYC).", "Together these used 48 vCPU-minutes."]}}